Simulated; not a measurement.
{"formula": "SrCaAgAu", "space_group": "F-43m", "property": "Bader charges", "method": {"name": "r²SCAN, with Bader's analysis of the density", "program": "our DFT code", "known_error": "In our tests on over 100 crystals, our DFT code's and VASP's mean charges of an element differed by 0.01 e in the median, and by about 0.3 e at most, in perchlorates, where our DFT code's match a calculation with all the electrons."}, "notes": ["A Bader charge is not an oxidation state: in a salt it's usually smaller, and in an alloy it also counts how the atoms share the space.", "Our own script averages the atoms' charges, and gives any maximum of the density on a bond between two like atoms of a non-metal or metalloid to those atoms.", "Electrons between the atoms, as in an electride, count as an atom's unless the density has a maximum there.", "The values leave out spin–orbit coupling."], "structure": {"cell": {"a": 7.494}, "sites": [["Sr", "4a", 0, 0, 0], ["Ca", "4b", 0.5, 0.5, 0.5], ["Ag", "4c", 0.25, 0.25, 0.25], ["Au", "4d", 0.75, 0.75, 0.75]], "relaxed_in": "r²SCAN", "starting_structure": "a calculated one from the Alexandria database"}, "values": {"mean_charges_e": {"Sr": 1.32, "Ca": 1.36, "Ag": -1.12, "Au": -1.56}, "mean_basin_volumes_Å3": {"Sr": 19.3, "Ca": 15.3, "Ag": 33.1, "Au": 37.4}}, "ground_state": {"method": "r²SCAN", "program": "our DFT code", "energy_above_hull_meV_per_atom": 74, "magnetic_order": "none"}, "run_times": {"this_property": ["Our DFT code, r²SCAN single point with Bader charges (4 atoms, 2,000 k-points): 8 s on 4 vCPUs (AMD EPYC)."]}}